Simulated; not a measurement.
{"formula": "TiRu3O8", "space_group": "Immm", "property": "dilute substitutional solute", "of": {"solute": "Si"}, "method": {"name": "r²SCAN supercell, relaxed in a fixed cell and corrected for its strain", "program": "dft", "known_error": "In pure non-magnetic metals, plain r²SCAN missed 22 measured heats of solution by 0.13 eV on average and up to 0.5, 32 changes of volume by 0.6 Å³ and up to 3.8, with transition metals' the worst, and 18 bindings with a vacancy by 0.07 eV and up to 0.2, and all three heats at saturation were 0.3 to 0.7 eV too high; no compound was checked; no magnet was checked in this functional."}, "notes": ["Those differ slightly, which adds to the error of any difference between the runs, and can by itself fail a check.", "One atom of Si took the place of one of Ti or Ru or O in an antiferromagnetic supercell of 96 atoms that repeats every 11.0 Å, and the atoms were relaxed in the fixed cell. Each of six unlike sites was calculated.", "No site between the atoms was calculated. Each relaxation kept its starting symmetry, so a lower form with less would have been missed. Zero-point motion and the entropy of vibrations are left out.", "An element's sites are numbered in the order in which the structure lists them.", "The remaining notes are on the crystal's structure and ground state.", "Without a U, r²SCAN can turn an insulating oxide or halide with moments into a metal.", "r²SCAN can give a metal moments that are too large, or that the real one lacks, and can choose the wrong order."], "caution": "The crystal's structure or ground state is in some doubt; see the notes after the results.", "values": {"replaces": "Ti", "heat_of_solution_from_its_element_eV": -6.03, "chemical_potential_of_the_replaced_atom_for_that_heat_from_its_element_eV": -7.78, "heat_of_solution_at_saturation_eV": 0.83, "change_of_volume_Å3_per_solute_atom": -7.2}, "structure": {"cell": {"a": 5.901, "b": 6.562, "c": 6.548}, "sites": [["Ti", "2a", 0, 0, 0], ["Ru", "2b", 0, 0.5, 0.5], ["Ru", "4f", 0.2579, 0.5, 0], ["O", "4g", 0, 0.3082, 0], ["O", "4h", 0, 0.2101, 0.5], ["O", "8m", 0.2402, 0, 0.2002]], "relaxed_in": "r²SCAN", "starting_structure": "an ordered model of a disordered alloy, made by putting other elements into a structure from the Materials Project or the Crystallography Open Database and relaxing it with the learned potential PET-OMat"}, "ground_state": {"method": "r²SCAN", "program": "dft", "energy_above_hull_meV_per_atom": 43, "magnetic_order": "antiferromagnetic", "kind_of_order_is_decided_in_this_method": false}, "notes_on_the_results": {"notes": ["Its heat of solution on Ti is −6.03 eV, counted from Si (space group Fd-3m), so dissolving it gives off heat. That is for the growth of the host that favours the solute most, with a chemical potential, counted from the element at 0 K, of −7.78 eV for Ti, in equilibrium with O₂ gas at 1000 K and 1 bar and solid RuO₂ from the Materials Project. It would be −5.99 eV on Ru2, −5.72 eV on Ru1, 1.17 eV on O3, 2.76 eV on O2 and 3.13 eV on O1, in the growth that favours each. So those differences aren't site preferences. In a growth in which the host is poorest in Ti, the Si prefers the site of Ti to that of Ru2 by 0.04 eV. In a growth in which the host is poorest in Ru, the Si prefers the site of Ti to that of Ru2 by 0.04 eV. In a growth in which the host is poorest in O, the Si prefers the site of Ti to that of Ru2 by 0.04 eV. At saturation the heat on Ti is 0.83 eV, with chemical potentials, counted from the elements at 0 K, of −6.86 eV for Si and −7.78 eV for Ti, in equilibrium with solid RuO₂ from the Materials Project and solid SiO₂ from the Materials Project. The higher that is, the less dissolves. The host lies 43 meV per atom above its competing phases, which set the chemical potentials. Its own atoms' are on average that much higher, and one element's may be several times that, which would shift the heats.", "Relaxing moves the nearest atoms: 6 O by 0.14 Å inwards on average. By the cell's stress and the host's bulk modulus, each atom of Si would shrink the crystal by 7.2 Å³, or 68% of a mean atom's volume. For the fixed cell's strain, 0.03 eV has been taken off its energy there. For so large a misfit, larger cells changed the heats by up to 0.2 eV in our tests. The Si has next to no moment.", "The remaining notes are on the crystal's structure and ground state.", "The magnetic order is undecided, since the lowest states are too close to rank with confidence.", "The ground state leaves out spin–orbit coupling, which is strong on Ru, and can change or remove the moments, and with them the order and any gap."]}, "run_times": {"this_property": ["Choice of a supercell: 2 s on 16 vCPUs (AMD EPYC).", "r²SCAN single point, 5 runs (spin-polarised): from 30 s (24 atoms, 768 k-points) to 6.8 min (96 atoms, 192 k-points) on 16 vCPUs (AMD EPYC), summing to 14 min.", "r²SCAN single point, 4 runs (96 atoms, 192 k-points, spin-polarised): 5.9 to 9.9 min each on 32 vCPUs (AMD EPYC), summing to 28 min.", "r²SCAN relaxation in a fixed cell, 12 runs (96 atoms, 16 k-points, spin-polarised): from 73 s (5 steps) to 7.4 min (20 steps) on 16 vCPUs (AMD EPYC), summing to 34 min.", "r²SCAN single point (96 atoms, 192 k-points, spin-polarised): 95 min on 16 vCPUs (AMD EPYC).", "Together these used 53 vCPU-hours.", "Its runs, timed or not, include those on the perfect crystal, but not any shared ones behind its elements' energies and its competing phases."]}}